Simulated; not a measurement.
{"formula": "Ca5YIn6", "space_group": "Immm", "property": "orbital make-up of the electronic states", "method": {"name": "r²SCAN, with Löwdin's projections of the states", "program": "our DFT code", "known_error": "In our tests on 61 crystals, our DFT code and VASP agreed within 0.05 eV on a centre and 1 point on a share nine times in ten, but another choice of orbitals often changes a share by 10 to 60% of itself, and typically moves a centre by 0.1 eV, or by 0.3 for an early metal's d and 0.7 for a metal's p."}, "notes": ["Our DFT code projects the states on free atoms' orbitals, made orthogonal by Löwdin's method, and our own script averages over energy, so counts and shares are approximate.", "A shell's centre is the mean energy of the middle 80% of its filled states, over all its element's atoms, and its marks are the means around their 10% and 90% points. Its count includes its share of the bonds, so a formally empty shell has one too.", "Energies are from the Fermi level, and states are counted down to −17 eV. A shell may have gaps between its marks, so its centre is a mean and needn't be a level. Weight in a distant band can pull a mark far out, and the centre too.", "Densities of states are of both spins, and are converged to about 5%, except beside narrow peaks and in dips. Those at the Fermi level are averaged over about 0.1 eV, so beside a steep edge they take in its tail.", "The rest of the states lies in shells that aren't named, such as most elements' outer s, or in no orbital, as between the atoms. Most metals' empty p shells aren't projected on, so their neighbours' counts and shares take in part of that weight.", "The empty d shell of Ca is projected on for the shares, and not for the counts.", "The d shells of Ca and Y are wide enough to take in part of the neighbours' states, so their weight in the filled states and at the Fermi level can be too high.", "These states are calculated without spin–orbit coupling, which would split In 5p."], "structure": {"cell": {"a": 5.404, "b": 7.647, "c": 16.213}, "sites": [["Ca", "2a", 0, 0, 0], ["Ca", "4i", 0, 0, 0.3288], ["Ca", "4j", 0.5, 0, 0.1656], ["Y", "2d", 0.5, 0, 0.5], ["In", "4h", 0, 0.2436, 0.5], ["In", "8l", 0, 0.2543, 0.1639]], "relaxed_in": "r²SCAN", "starting_structure": "a calculated one from the Alexandria database"}, "values": {"filled_shells": {"Y 4d": {"electrons_per_atom": 2.1, "centre_eV": -2.02, "lower_mark_eV": -5.4, "upper_mark_eV": -0.3}, "In 5s": {"electrons_per_atom": 1.5, "centre_eV": -5.41, "lower_mark_eV": -6.8, "upper_mark_eV": -2.5}, "In 5p": {"electrons_per_atom": 2.6, "centre_eV": -1.71, "lower_mark_eV": -4.5, "upper_mark_eV": -0.4}}, "states_at_the_fermi_level_per_eV_per_atom": 0.47, "mean_states_per_eV_per_atom_in_ranges_from_the_fermi_level": {"−1.5 to 0 eV": 0.54, "−0.3 to 0 eV": 0.46, "0 to 0.3 eV": 0.42, "0 to 1.5 eV": 0.54}, "shares_at_the_fermi_level_percent": {"In 5p": 49, "Ca 3d": 30, "Y 4d": 13, "In 5s": 5, "the rest": 4}, "states_at_the_fermi_level_per_eV_per_atom_of_its_element": {"Ca 3d": 0.34, "Y 4d": 0.74, "In 5s": 0.045, "In 5p": 0.46}}, "ground_state": {"method": "r²SCAN", "program": "our DFT code", "energy_above_hull_meV_per_atom": 6, "magnetic_order": "none"}, "notes_on_the_results": {"notes": ["Within 1.5 eV of the Fermi level the density of states, per eV and atom and averaged over about 0.1 eV, is highest (0.97) at the upper end of that range. Within 1.5 eV of the Fermi level it is lowest (0.39) at +0.30 eV."]}, "run_times": {"this_property": ["Our DFT code, r²SCAN single point with density of states, 2 runs (12 atoms, 7×7×7 k-mesh, 13×13×13 k-mesh for the density of states): 65 to 69 s each on 16 vCPUs (AMD EPYC).", "Of these, the runs added for the analysis of the shells (methods run: r²SCAN) used 18 vCPU-minutes.", "Of these, the runs added for the analysis of the Fermi level (methods run: r²SCAN) used 17 vCPU-minutes.", "A calculation may also rest on runs that weren't added for it."]}}